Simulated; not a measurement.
{"material": "amorphous Sc₀.₈Al₀.₂O₁.₅ on 4H-SiC", "family": "amorphous insulators on GaN and silicon carbide", "design": {"channel": "4H-SiC", "host": "Sc", "guest": "Al", "share": 0.2, "nitrogen": 0}, "what": "one periodic stack of partly crystallised Sc₀.₈Al₀.₂O₁.₅ and 4H-SiC(0001), with two interfaces", "formula": "Al8Sc32C120H24O72Si120", "method": "Quenched from the melt with the learned potential PET-MAD, and partly relaxed in r²SCAN with the channel's inner planes held. The barriers use this stack's line-up, HSE06 edges for the channel, and dielectric-dependent PBE0 edges for the vibrating glass. The channel is two mirrored halves, whose backs are capped with hydrogen and face each other across a gap.", "check_against_measurements": {"summary": "Barriers for holes were compared with 18 photoemission values from three groups, mostly of simple oxides on GaN. A change of insulator within one group's values was 0.63 eV off, against 1.03 eV for predicting no change, but among the metal oxides alone it was hardly better than predicting no change. Barriers for electrons failed the same check (1.6 eV off, no better than no change), and oxynitrides, the interface's own dipole and the other properties are unchecked.", "properties": {"barrier for holes": {"bar": "missed, with an error in a change of 0.63 eV, where 0.5 was allowed and predicting no change gives 1.03", "least_change_taken_as_resolved": "0.65 eV"}}, "failed": {"barrier for electrons": "an error in a change of 1.63 eV, against a bar of 0.50 and 1.60 for predicting no change"}}, "known_limit": "Against 12 measured cases on GaN and SiC, ten of this method's conduction edges were within about 0.8 eV, as often high as low. MgO's was about 3 eV too low, and that of an oxide of Al and Ti 1.5 eV too high. So a change in the barrier for electrons between insulators was no better than predicting none.", "caveats": ["By our own rule, a cell is partly crystallised if its cations' strongest Bragg peak is over half a perfect crystal's. Glassy ones have 0.15 to 0.4 of it, and some lie between.", "The hybrid's gaps of these glasses can miss those of real films by about 2 eV either way. Silica's is 9.9 eV against a measured 8.9 (Afanas'ev and Stesmans, 2000), and MgO's barriers on GaN are 2.3 eV for holes and 0.1 for electrons, against a measured 1.2 and 2.8 (Supardan and colleagues, 2019)."], "quench_ps": 13.8, "partly_crystallised": true, "strongest_bragg_peak_of_the_cations": 0.665, "barriers_ev": {"electrons": 1.455, "holes": 1.444}, "r2scan_gap_at_one_k_point_ev": 1.285, "largest_force_left_ev_angstrom": 0.091, "structure_from_learned_potential": {"lattice_angstrom": [[9.228, 5.328, 0.0], [-9.228, 5.328, 0.0], [0.0, 0.0, 43.081]], "sites_fractional": [["Si", 0.9999, 0.5075, 0.6357], ["Si", 0.1623, 0.8328, 0.6337], ["Si", 0.0016, 0.0028, 0.6351], ["Si", 0.1709, 0.3392, 0.6369], ["Si", 0.3298, 0.6759, 0.639], ["Si", 0.3321, 0.171, 0.6361], ["Si", 0.5018, 0.5123, 0.6368], ["Si", 0.6664, 0.8356, 0.6376], ["Si", 0.5015, 0.0066, 0.6386], ["Si", 0.6652, 0.339, 0.6381], ["Si", 0.8298, 0.67, 0.6365], ["Si", 0.8374, 0.1729, 0.6362], ["C", 0.166, 0.6692, 0.6206], ["C", 0.3335, 0.0034, 0.6224], ["C", 0.1671, 0.1711, 0.6213], ["C", 0.3337, 0.5087, 0.6228], ["C", 0.4999, 0.8383, 0.6236], ["C", 0.4991, 0.3397, 0.6229], ["C", 0.6667, 0.6724, 0.6211], ["C", 0.833, 0.0029, 0.6223], ["C", 0.6675, 0.172, 0.623], ["C", 0.8316, 0.503, 0.6221], ["C", 0.9972, 0.8351, 0.6206], ["C", 0.003, 0.3401, 0.6221], ["Si", 0.1668, 0.6665, 0.5773], ["Si", 0.3339, 0.0008, 0.578], ["Si", 0.1669, 0.1676, 0.5776], ["Si", 0.3334, 0.502, 0.5784], ["Si", 0.4998, 0.834, 0.5787], ["Si", 0.5, 0.3347, 0.5783], ["Si", 0.6665, 0.6677, 0.5777], ["Si", 0.8328, 0.0, 0.578], ["Si", 0.6666, 0.1675, 0.5784], ["Si", 0.8327, 0.5001, 0.578], ["Si", 0.999, 0.8333, 0.5772], ["Si", 0.0007, 0.3347, 0.5779], ["C", 0.1667, 0.5, 0.5632], ["C", 0.3333, 0.8333, 0.5632], ["C", 0.1667, 1.0, 0.5632], ["C", 0.3333, 0.3333, 0.5632], ["C", 0.5, 0.6667, 0.5632], ["C", 0.5, 0.1667, 0.5632], ["C", 0.6667, 0.5, 0.5632], ["C", 0.8333, 0.8333, 0.5632], ["C", 0.6667, 1.0, 0.5632], ["C", 0.8333, 0.3333, 0.5632], ["C", 0.0, 0.6667, 0.5632], ["C", 0.0, 0.1667, 0.5632], ["Si", 0.1667, 0.5, 0.5192], ["Si", 0.3333, 0.8333, 0.5192], ["Si", 0.1667, 1.0, 0.5192], ["Si", 0.3333, 0.3333, 0.5192], ["Si", 0.5, 0.6667, 0.5192], ["Si", 0.5, 0.1667, 0.5192], ["Si", 0.6667, 0.5, 0.5192], ["Si", 0.8333, 0.8333, 0.5192], ["Si", 0.6667, 1.0, 0.5192], ["Si", 0.8333, 0.3333, 0.5192], ["Si", 0.0, 0.6667, 0.5192], ["Si", 0.0, 0.1667, 0.5192], ["C", 0.1667, 0.6667, 0.5046], ["C", 0.3333, 0.0, 0.5046], ["C", 0.1667, 0.1667, 0.5046], ["C", 0.3333, 0.5, 0.5046], ["C", 0.5, 0.8333, 0.5046], ["C", 0.5, 0.3333, 0.5046], ["C", 0.6667, 0.6667, 0.5046], ["C", 0.8333, 0.0, 0.5046], ["C", 0.6667, 0.1667, 0.5046], ["C", 0.8333, 0.5, 0.5046], ["C", 0.0, 0.8333, 0.5046], ["C", 0.0, 0.3333, 0.5046], ["Si", 0.1667, 0.6667, 0.4608], ["Si", 0.3333, 0.0, 0.4608], ["Si", 0.1667, 0.1667, 0.4608], ["Si", 0.3333, 0.5, 0.4608], ["Si", 0.5, 0.8333, 0.4608], ["Si", 0.5, 0.3333, 0.4608], ["Si", 0.6667, 0.6667, 0.4608], ["Si", 0.8333, 0.0, 0.4608], ["Si", 0.6667, 0.1667, 0.4608], ["Si", 0.8333, 0.5, 0.4608], ["Si", 0.0, 0.8333, 0.4608], ["Si", 0.0, 0.3333, 0.4608], ["C", 1.0, 0.5, 0.4463], ["C", 0.1667, 0.8333, 0.4463], ["C", 0.0, 0.0, 0.4463], ["C", 0.1667, 0.3333, 0.4463], ["C", 0.3333, 0.6667, 0.4463], ["C", 0.3333, 0.1667, 0.4463], ["C", 0.5, 0.5, 0.4463], ["C", 0.6667, 0.8333, 0.4463], ["C", 0.5, 1.0, 0.4463], ["C", 0.6667, 0.3333, 0.4463], ["C", 0.8333, 0.6667, 0.4463], ["C", 0.8333, 0.1667, 0.4463], ["Si", 1.0, 0.5, 0.4023], ["Si", 0.1667, 0.8333, 0.4023], ["Si", 0.0, 0.0, 0.4023], ["Si", 0.1667, 0.3333, 0.4023], ["Si", 0.3333, 0.6667, 0.4023], ["Si", 0.3333, 0.1667, 0.4023], ["Si", 0.5, 0.5, 0.4023], ["Si", 0.6667, 0.8333, 0.4023], ["Si", 0.5, 1.0, 0.4023], ["Si", 0.6667, 0.3333, 0.4023], ["Si", 0.8333, 0.6667, 0.4023], ["Si", 0.8333, 0.1667, 0.4023], ["C", 0.1667, 0.6667, 0.3877], ["C", 0.3333, 0.0, 0.3877], ["C", 0.1667, 0.1667, 0.3877], ["C", 0.3333, 0.5, 0.3877], ["C", 0.5, 0.8333, 0.3877], ["C", 0.5, 0.3333, 0.3877], ["C", 0.6667, 0.6667, 0.3877], ["C", 0.8333, 0.0, 0.3877], ["C", 0.6667, 0.1667, 0.3877], ["C", 0.8333, 0.5, 0.3877], ["C", 0.0, 0.8333, 0.3877], ["C", 0.0, 0.3333, 0.3877], ["H", 0.1667, 0.6667, 0.3629], ["H", 0.3333, 0.0, 0.3629], ["H", 0.1667, 0.1667, 0.3629], ["H", 0.3333, 0.5, 0.3629], ["H", 0.5, 0.8333, 0.3629], ["H", 0.5, 0.3333, 0.3629], ["H", 0.6667, 0.6667, 0.3629], ["H", 0.8333, 0.0, 0.3629], ["H", 0.6667, 0.1667, 0.3629], ["H", 0.8333, 0.5, 0.3629], ["H", 0.0, 0.8333, 0.3629], ["H", 0.0, 0.3333, 0.3629], ["Si", 0.0023, 0.4986, 0.0005], ["Si", 0.1685, 0.8318, 0.0], ["Si", 0.0043, 0.004, 0.9998], ["Si", 0.1712, 0.3332, 0.9997], ["Si", 0.3356, 0.6641, 0.9988], ["Si", 0.3315, 0.1633, 0.9991], ["Si", 0.5026, 0.5016, 0.9986], ["Si", 0.6724, 0.8316, 0.9987], ["Si", 0.502, 0.0018, 0.999], ["Si", 0.6687, 0.3338, 0.0007], ["Si", 0.8367, 0.6658, 0.0002], ["Si", 0.8346, 0.1661, 0.9993], ["C", 0.1685, 0.6656, 0.0148], ["C", 0.3344, 0.9986, 0.0144], ["C", 0.1694, 0.1677, 0.0154], ["C", 0.336, 0.4988, 0.0149], ["C", 0.5037, 0.8341, 0.0131], ["C", 0.4993, 0.3322, 0.0137], ["C", 0.6696, 0.6649, 0.0146], ["C", 0.8355, 0.0008, 0.0145], ["C", 0.6689, 0.1658, 0.0148], ["C", 0.8366, 0.5001, 0.0153], ["C", 0.0021, 0.8344, 0.0144], ["C", 0.0023, 0.3323, 0.014], ["Si", 0.1671, 0.6665, 0.0583], ["Si", 0.3334, 0.9997, 0.0581], ["Si", 0.1674, 0.1671, 0.0584], ["Si", 0.3339, 0.4996, 0.0581], ["Si", 0.5008, 0.8336, 0.0574], ["Si", 0.5, 0.3332, 0.0578], ["Si", 0.667, 0.6663, 0.0581], ["Si", 0.8334, 0.0001, 0.058], ["Si", 0.667, 0.1668, 0.0583], ["Si", 0.8333, 0.4996, 0.0586], ["Si", 0.0003, 0.8337, 0.0582], ["Si", 0.0005, 0.3331, 0.0581], ["C", 0.1667, 0.5, 0.0729], ["C", 0.3333, 0.8333, 0.0729], ["C", 0.1667, 1.0, 0.0729], ["C", 0.3333, 0.3333, 0.0729], ["C", 0.5, 0.6667, 0.0729], ["C", 0.5, 0.1667, 0.0729], ["C", 0.6667, 0.5, 0.0729], ["C", 0.8333, 0.8333, 0.0729], ["C", 0.6667, 1.0, 0.0729], ["C", 0.8333, 0.3333, 0.0729], ["C", 0.0, 0.6667, 0.0729], ["C", 0.0, 0.1667, 0.0729], ["Si", 0.1667, 0.5, 0.1169], ["Si", 0.3333, 0.8333, 0.1169], ["Si", 0.1667, 1.0, 0.1169], ["Si", 0.3333, 0.3333, 0.1169], ["Si", 0.5, 0.6667, 0.1169], ["Si", 0.5, 0.1667, 0.1169], ["Si", 0.6667, 0.5, 0.1169], ["Si", 0.8333, 0.8333, 0.1169], ["Si", 0.6667, 1.0, 0.1169], ["Si", 0.8333, 0.3333, 0.1169], ["Si", 0.0, 0.6667, 0.1169], ["Si", 0.0, 0.1667, 0.1169], ["C", 0.1667, 0.6667, 0.1315], ["C", 0.3333, 0.0, 0.1315], ["C", 0.1667, 0.1667, 0.1315], ["C", 0.3333, 0.5, 0.1315], ["C", 0.5, 0.8333, 0.1315], ["C", 0.5, 0.3333, 0.1315], ["C", 0.6667, 0.6667, 0.1315], ["C", 0.8333, 0.0, 0.1315], ["C", 0.6667, 0.1667, 0.1315], ["C", 0.8333, 0.5, 0.1315], ["C", 0.0, 0.8333, 0.1315], ["C", 0.0, 0.3333, 0.1315], ["Si", 0.1667, 0.6667, 0.1753], ["Si", 0.3333, 0.0, 0.1753], ["Si", 0.1667, 0.1667, 0.1753], ["Si", 0.3333, 0.5, 0.1753], ["Si", 0.5, 0.8333, 0.1753], ["Si", 0.5, 0.3333, 0.1753], ["Si", 0.6667, 0.6667, 0.1753], ["Si", 0.8333, 0.0, 0.1753], ["Si", 0.6667, 0.1667, 0.1753], ["Si", 0.8333, 0.5, 0.1753], ["Si", 0.0, 0.8333, 0.1753], ["Si", 0.0, 0.3333, 0.1753], ["C", 1.0, 0.5, 0.1898], ["C", 0.1667, 0.8333, 0.1898], ["C", 0.0, 0.0, 0.1898], ["C", 0.1667, 0.3333, 0.1898], ["C", 0.3333, 0.6667, 0.1898], ["C", 0.3333, 0.1667, 0.1898], ["C", 0.5, 0.5, 0.1898], ["C", 0.6667, 0.8333, 0.1898], ["C", 0.5, 1.0, 0.1898], ["C", 0.6667, 0.3333, 0.1898], ["C", 0.8333, 0.6667, 0.1898], ["C", 0.8333, 0.1667, 0.1898], ["Si", 1.0, 0.5, 0.2338], ["Si", 0.1667, 0.8333, 0.2338], ["Si", 0.0, 0.0, 0.2338], ["Si", 0.1667, 0.3333, 0.2338], ["Si", 0.3333, 0.6667, 0.2338], ["Si", 0.3333, 0.1667, 0.2338], ["Si", 0.5, 0.5, 0.2338], ["Si", 0.6667, 0.8333, 0.2338], ["Si", 0.5, 1.0, 0.2338], ["Si", 0.6667, 0.3333, 0.2338], ["Si", 0.8333, 0.6667, 0.2338], ["Si", 0.8333, 0.1667, 0.2338], ["C", 0.1667, 0.6667, 0.2484], ["C", 0.3333, 0.0, 0.2484], ["C", 0.1667, 0.1667, 0.2484], ["C", 0.3333, 0.5, 0.2484], ["C", 0.5, 0.8333, 0.2484], ["C", 0.5, 0.3333, 0.2484], ["C", 0.6667, 0.6667, 0.2484], ["C", 0.8333, 0.0, 0.2484], ["C", 0.6667, 0.1667, 0.2484], ["C", 0.8333, 0.5, 0.2484], ["C", 0.0, 0.8333, 0.2484], ["C", 0.0, 0.3333, 0.2484], ["H", 0.1667, 0.6667, 0.2733], ["H", 0.3333, 0.0, 0.2733], ["H", 0.1667, 0.1667, 0.2733], ["H", 0.3333, 0.5, 0.2733], ["H", 0.5, 0.8333, 0.2733], ["H", 0.5, 0.3333, 0.2733], ["H", 0.6667, 0.6667, 0.2733], ["H", 0.8333, 0.0, 0.2733], ["H", 0.6667, 0.1667, 0.2733], ["H", 0.8333, 0.5, 0.2733], ["H", 0.0, 0.8333, 0.2733], ["H", 0.0, 0.3333, 0.2733], ["Sc", 0.4818, 0.3182, 0.8851], ["O", 0.815, 0.6634, 0.6739], ["O", 0.292, 0.185, 0.7865], ["O", 0.145, 0.8167, 0.6714], ["O", 0.8281, 0.3, 0.9065], ["Sc", 0.4748, 0.8665, 0.713], ["Sc", 0.6798, 0.6415, 0.9283], ["O", 0.1596, 0.8176, 0.9619], ["O", 0.458, 0.0738, 0.8067], ["O", 0.1036, 0.3729, 0.785], ["O", 0.164, 0.0103, 0.9096], ["O", 0.1882, 0.357, 0.8454], ["Sc", 0.8348, 0.4727, 0.879], ["O", 0.0245, 0.1646, 0.9128], ["O", 0.6188, 0.5212, 0.7264], ["Sc", 0.0113, 0.3384, 0.9294], ["Sc", 0.47, 0.3805, 0.7712], ["O", 0.683, 0.9684, 0.9026], ["O", 0.1386, 0.5493, 0.7297], ["O", 0.1125, 0.0343, 0.7356], ["O", 0.6972, 0.8271, 0.9619], ["O", 0.8147, 0.3565, 0.7254], ["Sc", 0.6624, 0.2146, 0.9386], ["Sc", 0.1225, 0.2046, 0.7631], ["O", 0.6749, 0.4642, 0.9081], ["Sc", 0.8588, 0.0093, 0.7029], ["O", 0.0073, 0.5225, 0.6747], ["O", 0.4868, 0.6955, 0.7286], ["O", 0.8478, 0.7565, 0.8006], ["O", 0.3131, 0.6983, 0.6767], ["O", 0.796, 0.8234, 0.7275], ["Sc", 0.8354, 0.9796, 0.9302], ["Sc", 0.3511, 0.0445, 0.7609], ["Sc", 0.7372, 0.0607, 0.7656], ["O", 0.0002, 0.6955, 0.7275], ["Sc", 0.8375, 0.9491, 0.8247], ["O", 0.931, 0.0351, 0.7813], ["Sc", 0.6236, 0.1844, 0.7111], ["O", 0.0074, 0.6557, 0.9047], ["O", 0.8584, 0.1819, 0.674], ["Al", 0.009, 0.6621, 0.9448], ["O", 0.6809, 0.7845, 0.8495], ["Al", 0.3633, 0.5036, 0.8362], ["O", 0.0087, 0.511, 0.848], ["O", 0.5387, 0.9425, 0.8547], ["Al", 0.1748, 0.1564, 0.9368], ["O", 0.8508, 0.6565, 0.9622], ["O", 0.6473, 0.9154, 0.7971], ["Al", 0.6298, 0.6843, 0.7071], ["Al", 0.1483, 0.6845, 0.6985], ["Al", 0.5609, 0.8057, 0.8771], ["O", 0.5048, 0.0257, 0.9616], ["Sc", 0.3221, 0.5688, 0.759], ["O", 0.6264, 0.407, 0.7991], ["Sc", 0.0048, 0.3387, 0.8281], ["O", 0.872, 0.1432, 0.8464], ["O", 0.4295, 0.528, 0.7962], ["O", 0.9975, 0.5019, 0.9621], ["O", 0.3231, 0.1683, 0.6747], ["O", 0.8302, 0.1706, 0.9611], ["Al", 0.1453, 0.7239, 0.7587], ["O", 0.3236, 0.8197, 0.9038], ["Sc", 0.6732, 0.6086, 0.8289], ["Sc", 0.3336, 0.9763, 0.9264], ["Sc", 0.1706, 0.9846, 0.6974], ["O", 0.6692, 0.8307, 0.6761], ["Sc", 0.2428, 0.0291, 0.8254], ["O", 0.3084, 0.3774, 0.7398], ["Sc", 0.0243, 0.355, 0.6984], ["O", 0.9694, 0.212, 0.733], ["O", 0.1719, 0.3279, 0.9614], ["O", 0.6587, 0.343, 0.6763], ["Sc", 0.9494, 0.3992, 0.7619], ["O", 0.6811, 0.292, 0.8515], ["O", 0.4966, 0.4758, 0.8543], ["O", 0.5223, 0.6647, 0.906], ["O", 0.1701, 0.4956, 0.9066], ["O", 0.3046, 0.732, 0.7788], ["O", 0.3243, 0.1743, 0.8567], ["O", 0.3129, 0.1494, 0.9617], ["Sc", 0.4559, 0.8607, 0.8139], ["O", 0.0102, 0.9995, 0.6733], ["Sc", 0.1522, 0.1877, 0.8731], ["O", 0.5091, 0.5126, 0.9611], ["Sc", 0.4152, 0.3559, 0.7034], ["O", 0.5051, 0.018, 0.6769], ["O", 0.3722, 0.6692, 0.8488], ["Sc", 0.3485, 0.523, 0.9299], ["O", 0.7846, 0.2501, 0.7913], ["O", 0.0366, 0.9937, 0.8474], ["O", 0.462, 0.2278, 0.7328], ["O", 0.507, 0.5325, 0.6748], ["O", 0.1787, 0.3422, 0.675], ["Al", 0.6325, 0.2522, 0.8117], ["Sc", 0.9973, 0.6888, 0.8195], ["O", 0.3106, 0.3077, 0.91], ["Sc", 0.2003, 0.664, 0.8769], ["O", 0.1442, 0.8709, 0.7826], ["Sc", 0.8049, 0.534, 0.7082], ["O", 0.8465, 0.6395, 0.8538], ["O", 0.2678, 0.8514, 0.7252], ["O", 0.0021, 0.5806, 0.7826], ["O", 0.3307, 0.6488, 0.9622], ["O", 0.5258, 0.0338, 0.7492], ["O", 0.6938, 0.0205, 0.7194], ["Sc", 0.6976, 0.1216, 0.8725], ["O", 0.0157, 0.0248, 0.9626], ["Sc", 0.0119, 0.8428, 0.883], ["Sc", 0.9426, 0.857, 0.7605], ["O", 0.1625, 0.8231, 0.8478], ["O", 0.5143, 0.1528, 0.9069], ["O", 0.8493, 0.8193, 0.9097]]}, "structure_after_r2scan": {"lattice_angstrom": [[9.228, 5.328, 0.0], [-9.228, 5.328, 0.0], [0.0, 0.0, 43.081]], "sites_fractional": [["Si", 0.9985, 0.5046, 0.6355], ["Si", 0.1611, 0.8299, 0.6338], ["Si", 0.0014, 0.001, 0.6347], ["Si", 0.1681, 0.3366, 0.6364], ["Si", 0.3287, 0.6719, 0.6383], ["Si", 0.3314, 0.1694, 0.6356], ["Si", 0.4999, 0.508, 0.6364], ["Si", 0.6643, 0.8319, 0.6368], ["Si", 0.4996, 0.0029, 0.6382], ["Si", 0.6633, 0.3348, 0.6378], ["Si", 0.8278, 0.667, 0.6364], ["Si", 0.8349, 0.1698, 0.6358], ["C", 0.1647, 0.6668, 0.6205], ["C", 0.3318, 0.0009, 0.6224], ["C", 0.1662, 0.1693, 0.621], ["C", 0.3325, 0.5057, 0.6225], ["C", 0.4985, 0.8356, 0.6232], ["C", 0.4985, 0.3371, 0.6225], ["C", 0.6651, 0.6693, 0.6208], ["C", 0.832, 0.0004, 0.6222], ["C", 0.6656, 0.1688, 0.6228], ["C", 0.8302, 0.5004, 0.6222], ["C", 0.9962, 0.8326, 0.6207], ["C", 0.0005, 0.3374, 0.6217], ["Si", 0.1665, 0.6661, 0.5773], ["Si", 0.3335, 0.0002, 0.578], ["Si", 0.1668, 0.1673, 0.5775], ["Si", 0.3332, 0.5015, 0.5783], ["Si", 0.4995, 0.8334, 0.5786], ["Si", 0.4999, 0.3342, 0.5782], ["Si", 0.6663, 0.6671, 0.5776], ["Si", 0.8327, 0.9996, 0.5779], ["Si", 0.6663, 0.167, 0.5784], ["Si", 0.8325, 0.4996, 0.5781], ["Si", 0.9988, 0.8327, 0.5773], ["Si", 0.0002, 0.3343, 0.5778], ["C", 0.1667, 0.5, 0.5632], ["C", 0.3333, 0.8333, 0.5632], ["C", 0.1667, 1.0, 0.5632], ["C", 0.3333, 0.3333, 0.5632], ["C", 0.5, 0.6667, 0.5632], ["C", 0.5, 0.1667, 0.5632], ["C", 0.6667, 0.5, 0.5632], ["C", 0.8333, 0.8333, 0.5632], ["C", 0.6667, 1.0, 0.5632], ["C", 0.8333, 0.3333, 0.5632], ["C", 0.0, 0.6667, 0.5632], ["C", 0.0, 0.1667, 0.5632], ["Si", 0.1667, 0.5, 0.5192], ["Si", 0.3333, 0.8333, 0.5192], ["Si", 0.1667, 1.0, 0.5192], ["Si", 0.3333, 0.3333, 0.5192], ["Si", 0.5, 0.6667, 0.5192], ["Si", 0.5, 0.1667, 0.5192], ["Si", 0.6667, 0.5, 0.5192], ["Si", 0.8333, 0.8333, 0.5192], ["Si", 0.6667, 1.0, 0.5192], ["Si", 0.8333, 0.3333, 0.5192], ["Si", 0.0, 0.6667, 0.5192], ["Si", 0.0, 0.1667, 0.5192], ["C", 0.1667, 0.6667, 0.5046], ["C", 0.3333, 0.0, 0.5046], ["C", 0.1667, 0.1667, 0.5046], ["C", 0.3333, 0.5, 0.5046], ["C", 0.5, 0.8333, 0.5046], ["C", 0.5, 0.3333, 0.5046], ["C", 0.6667, 0.6667, 0.5046], ["C", 0.8333, 0.0, 0.5046], ["C", 0.6667, 0.1667, 0.5046], ["C", 0.8333, 0.5, 0.5046], ["C", 0.0, 0.8333, 0.5046], ["C", 0.0, 0.3333, 0.5046], ["Si", 0.1667, 0.6667, 0.4608], ["Si", 0.3333, 0.0, 0.4608], ["Si", 0.1667, 0.1667, 0.4608], ["Si", 0.3333, 0.5, 0.4608], ["Si", 0.5, 0.8333, 0.4608], ["Si", 0.5, 0.3333, 0.4608], ["Si", 0.6667, 0.6667, 0.4608], ["Si", 0.8333, 0.0, 0.4608], ["Si", 0.6667, 0.1667, 0.4608], ["Si", 0.8333, 0.5, 0.4608], ["Si", 0.0, 0.8333, 0.4608], ["Si", 0.0, 0.3333, 0.4608], ["C", 1.0, 0.5, 0.4463], ["C", 0.1667, 0.8333, 0.4463], ["C", 0.0, 0.0, 0.4463], ["C", 0.1667, 0.3333, 0.4463], ["C", 0.3333, 0.6667, 0.4463], ["C", 0.3333, 0.1667, 0.4463], ["C", 0.5, 0.5, 0.4463], ["C", 0.6667, 0.8333, 0.4463], ["C", 0.5, 1.0, 0.4463], ["C", 0.6667, 0.3333, 0.4463], ["C", 0.8333, 0.6667, 0.4463], ["C", 0.8333, 0.1667, 0.4463], ["Si", 1.0, 0.5, 0.4023], ["Si", 0.1667, 0.8333, 0.4023], ["Si", 0.0, 0.0, 0.4023], ["Si", 0.1667, 0.3333, 0.4023], ["Si", 0.3333, 0.6667, 0.4023], ["Si", 0.3333, 0.1667, 0.4023], ["Si", 0.5, 0.5, 0.4023], ["Si", 0.6667, 0.8333, 0.4023], ["Si", 0.5, 1.0, 0.4023], ["Si", 0.6667, 0.3333, 0.4023], ["Si", 0.8333, 0.6667, 0.4023], ["Si", 0.8333, 0.1667, 0.4023], ["C", 0.1667, 0.6667, 0.3877], ["C", 0.3333, 0.0, 0.3877], ["C", 0.1667, 0.1667, 0.3877], ["C", 0.3333, 0.5, 0.3877], ["C", 0.5, 0.8333, 0.3877], ["C", 0.5, 0.3333, 0.3877], ["C", 0.6667, 0.6667, 0.3877], ["C", 0.8333, 0.0, 0.3877], ["C", 0.6667, 0.1667, 0.3877], ["C", 0.8333, 0.5, 0.3877], ["C", 0.0, 0.8333, 0.3877], ["C", 0.0, 0.3333, 0.3877], ["H", 0.1667, 0.6667, 0.3629], ["H", 0.3333, 0.0, 0.3629], ["H", 0.1667, 0.1667, 0.3629], ["H", 0.3333, 0.5, 0.3629], ["H", 0.5, 0.8333, 0.3629], ["H", 0.5, 0.3333, 0.3629], ["H", 0.6667, 0.6667, 0.3629], ["H", 0.8333, 0.0, 0.3629], ["H", 0.6667, 0.1667, 0.3629], ["H", 0.8333, 0.5, 0.3629], ["H", 0.0, 0.8333, 0.3629], ["H", 0.0, 0.3333, 0.3629], ["Si", 0.0028, 0.495, 0.0003], ["Si", 0.1663, 0.8281, 0.9998], ["Si", 0.003, 0.001, 0.9996], ["Si", 0.1705, 0.3303, 0.9994], ["Si", 0.3344, 0.6616, 0.9982], ["Si", 0.3278, 0.1579, 0.9987], ["Si", 0.5016, 0.5006, 0.9988], ["Si", 0.6711, 0.8291, 0.9981], ["Si", 0.4999, 0.0009, 0.9982], ["Si", 0.6673, 0.3322, 0.0094], ["Si", 0.8354, 0.6651, 0.0002], ["Si", 0.8352, 0.1646, 0.9988], ["C", 0.1673, 0.6629, 0.0144], ["C", 0.3327, 0.9957, 0.014], ["C", 0.1686, 0.1652, 0.0151], ["C", 0.3353, 0.4969, 0.0145], ["C", 0.5028, 0.8333, 0.0121], ["C", 0.4976, 0.3293, 0.0133], ["C", 0.6684, 0.663, 0.0144], ["C", 0.834, 0.9987, 0.0139], ["C", 0.6684, 0.1647, 0.0146], ["C", 0.8363, 0.4986, 0.0153], ["C", 0.0009, 0.832, 0.0142], ["C", 0.0019, 0.3299, 0.0139], ["Si", 0.1674, 0.6659, 0.058], ["Si", 0.3322, 0.9982, 0.0579], ["Si", 0.1668, 0.1662, 0.0583], ["Si", 0.3337, 0.4998, 0.0579], ["Si", 0.5001, 0.8331, 0.057], ["Si", 0.4983, 0.3326, 0.0589], ["Si", 0.6668, 0.6667, 0.0581], ["Si", 0.8337, 0.9999, 0.0577], ["Si", 0.667, 0.1654, 0.0593], ["Si", 0.8346, 0.5006, 0.0596], ["Si", 1.0, 0.8337, 0.058], ["Si", 0.0011, 0.3326, 0.058], ["C", 0.1667, 0.5, 0.0729], ["C", 0.3333, 0.8333, 0.0729], ["C", 0.1667, 1.0, 0.0729], ["C", 0.3333, 0.3333, 0.0729], ["C", 0.5, 0.6667, 0.0729], ["C", 0.5, 0.1667, 0.0729], ["C", 0.6667, 0.5, 0.0729], ["C", 0.8333, 0.8333, 0.0729], ["C", 0.6667, 1.0, 0.0729], ["C", 0.8333, 0.3333, 0.0729], ["C", 0.0, 0.6667, 0.0729], ["C", 0.0, 0.1667, 0.0729], ["Si", 0.1667, 0.5, 0.1169], ["Si", 0.3333, 0.8333, 0.1169], ["Si", 0.1667, 1.0, 0.1169], ["Si", 0.3333, 0.3333, 0.1169], ["Si", 0.5, 0.6667, 0.1169], ["Si", 0.5, 0.1667, 0.1169], ["Si", 0.6667, 0.5, 0.1169], ["Si", 0.8333, 0.8333, 0.1169], ["Si", 0.6667, 1.0, 0.1169], ["Si", 0.8333, 0.3333, 0.1169], ["Si", 0.0, 0.6667, 0.1169], ["Si", 0.0, 0.1667, 0.1169], ["C", 0.1667, 0.6667, 0.1315], ["C", 0.3333, 0.0, 0.1315], ["C", 0.1667, 0.1667, 0.1315], ["C", 0.3333, 0.5, 0.1315], ["C", 0.5, 0.8333, 0.1315], ["C", 0.5, 0.3333, 0.1315], ["C", 0.6667, 0.6667, 0.1315], ["C", 0.8333, 0.0, 0.1315], ["C", 0.6667, 0.1667, 0.1315], ["C", 0.8333, 0.5, 0.1315], ["C", 0.0, 0.8333, 0.1315], ["C", 0.0, 0.3333, 0.1315], ["Si", 0.1667, 0.6667, 0.1753], ["Si", 0.3333, 0.0, 0.1753], ["Si", 0.1667, 0.1667, 0.1753], ["Si", 0.3333, 0.5, 0.1753], ["Si", 0.5, 0.8333, 0.1753], ["Si", 0.5, 0.3333, 0.1753], ["Si", 0.6667, 0.6667, 0.1753], ["Si", 0.8333, 0.0, 0.1753], ["Si", 0.6667, 0.1667, 0.1753], ["Si", 0.8333, 0.5, 0.1753], ["Si", 0.0, 0.8333, 0.1753], ["Si", 0.0, 0.3333, 0.1753], ["C", 1.0, 0.5, 0.1898], ["C", 0.1667, 0.8333, 0.1898], ["C", 0.0, 0.0, 0.1898], ["C", 0.1667, 0.3333, 0.1898], ["C", 0.3333, 0.6667, 0.1898], ["C", 0.3333, 0.1667, 0.1898], ["C", 0.5, 0.5, 0.1898], ["C", 0.6667, 0.8333, 0.1898], ["C", 0.5, 1.0, 0.1898], ["C", 0.6667, 0.3333, 0.1898], ["C", 0.8333, 0.6667, 0.1898], ["C", 0.8333, 0.1667, 0.1898], ["Si", 1.0, 0.5, 0.2338], ["Si", 0.1667, 0.8333, 0.2338], ["Si", 0.0, 0.0, 0.2338], ["Si", 0.1667, 0.3333, 0.2338], ["Si", 0.3333, 0.6667, 0.2338], ["Si", 0.3333, 0.1667, 0.2338], ["Si", 0.5, 0.5, 0.2338], ["Si", 0.6667, 0.8333, 0.2338], ["Si", 0.5, 1.0, 0.2338], ["Si", 0.6667, 0.3333, 0.2338], ["Si", 0.8333, 0.6667, 0.2338], ["Si", 0.8333, 0.1667, 0.2338], ["C", 0.1667, 0.6667, 0.2484], ["C", 0.3333, 0.0, 0.2484], ["C", 0.1667, 0.1667, 0.2484], ["C", 0.3333, 0.5, 0.2484], ["C", 0.5, 0.8333, 0.2484], ["C", 0.5, 0.3333, 0.2484], ["C", 0.6667, 0.6667, 0.2484], ["C", 0.8333, 0.0, 0.2484], ["C", 0.6667, 0.1667, 0.2484], ["C", 0.8333, 0.5, 0.2484], ["C", 0.0, 0.8333, 0.2484], ["C", 0.0, 0.3333, 0.2484], ["H", 0.1667, 0.6667, 0.2733], ["H", 0.3333, 0.0, 0.2733], ["H", 0.1667, 0.1667, 0.2733], ["H", 0.3333, 0.5, 0.2733], ["H", 0.5, 0.8333, 0.2733], ["H", 0.5, 0.3333, 0.2733], ["H", 0.6667, 0.6667, 0.2733], ["H", 0.8333, 0.0, 0.2733], ["H", 0.6667, 0.1667, 0.2733], ["H", 0.8333, 0.5, 0.2733], ["H", 0.0, 0.8333, 0.2733], ["H", 0.0, 0.3333, 0.2733], ["Sc", 0.4721, 0.2984, 0.8843], ["O", 0.8108, 0.6583, 0.6739], ["O", 0.2839, 0.1608, 0.7869], ["O", 0.1456, 0.8127, 0.6717], ["O", 0.8239, 0.2798, 0.9051], ["Sc", 0.474, 0.8513, 0.7118], ["Sc", 0.6761, 0.6231, 0.9286], ["O", 0.1561, 0.8109, 0.9616], ["O", 0.4549, 0.0529, 0.8063], ["O", 0.0988, 0.3495, 0.7843], ["O", 0.1607, 0.9968, 0.9094], ["O", 0.1879, 0.3395, 0.845], ["Sc", 0.8362, 0.4531, 0.8775], ["O", 0.0207, 0.1511, 0.9124], ["O", 0.6272, 0.5124, 0.7247], ["Sc", 0.0064, 0.3234, 0.9299], ["Sc", 0.4571, 0.351, 0.7731], ["O", 0.6849, 0.9432, 0.9002], ["O", 0.1379, 0.537, 0.7298], ["O", 0.1203, 0.0149, 0.7365], ["O", 0.6941, 0.8179, 0.9614], ["O", 0.8193, 0.344, 0.724], ["Sc", 0.658, 0.2304, 0.934], ["Sc", 0.1179, 0.1839, 0.7624], ["O", 0.6695, 0.4251, 0.9133], ["Sc", 0.854, 0.9993, 0.7011], ["O", 0.0055, 0.5179, 0.6746], ["O", 0.4892, 0.6812, 0.7273], ["O", 0.848, 0.7352, 0.7994], ["O", 0.3117, 0.6909, 0.6761], ["O", 0.7988, 0.8159, 0.7259], ["Sc", 0.8336, 0.9624, 0.9294], ["Sc", 0.3449, 0.0203, 0.76], ["Sc", 0.7354, 0.0381, 0.7651], ["O", 0.9978, 0.6819, 0.7282], ["Sc", 0.8366, 0.9281, 0.8233], ["O", 0.9279, 0.0134, 0.7801], ["Sc", 0.6242, 0.1703, 0.711], ["O", 0.0015, 0.6379, 0.9045], ["O", 0.8514, 0.1751, 0.6736], ["Al", 0.0063, 0.6539, 0.9446], ["O", 0.6782, 0.7618, 0.8476], ["Al", 0.3638, 0.4858, 0.8367], ["O", 0.0077, 0.4928, 0.8482], ["O", 0.5378, 0.9228, 0.854], ["Al", 0.1716, 0.1444, 0.9363], ["O", 0.8483, 0.6484, 0.9624], ["O", 0.6436, 0.8933, 0.7963], ["Al", 0.6354, 0.6736, 0.7051], ["Al", 0.1498, 0.6775, 0.6982], ["Al", 0.5602, 0.7824, 0.8753], ["O", 0.508, 0.0375, 0.9613], ["Sc", 0.3262, 0.5524, 0.7579], ["O", 0.6225, 0.3841, 0.799], ["Sc", 0.0053, 0.321, 0.8274], ["O", 0.8742, 0.1236, 0.8452], ["O", 0.4275, 0.5082, 0.7966], ["O", 0.9911, 0.4932, 0.9619], ["O", 0.3254, 0.1678, 0.6742], ["O", 0.8269, 0.1713, 0.9609], ["Al", 0.1446, 0.7001, 0.7587], ["O", 0.3147, 0.8055, 0.9044], ["Sc", 0.6715, 0.5872, 0.8268], ["Sc", 0.331, 0.9637, 0.9269], ["Sc", 0.173, 0.9846, 0.696], ["O", 0.6662, 0.8239, 0.6753], ["Sc", 0.2411, 0.0081, 0.8251], ["O", 0.3118, 0.3602, 0.7399], ["Sc", 0.0181, 0.3453, 0.6984], ["O", 0.9699, 0.1941, 0.7316], ["O", 0.1702, 0.3218, 0.9611], ["O", 0.6556, 0.3344, 0.6762], ["Sc", 0.945, 0.378, 0.7619], ["O", 0.6845, 0.2719, 0.8505], ["O", 0.498, 0.4565, 0.8541], ["O", 0.5208, 0.6429, 0.9052], ["O", 0.166, 0.4802, 0.9067], ["O", 0.3034, 0.7096, 0.779], ["O", 0.3186, 0.1564, 0.8563], ["O", 0.3123, 0.146, 0.9613], ["Sc", 0.4536, 0.8421, 0.8132], ["O", 0.0129, 0.9983, 0.6729], ["Sc", 0.1436, 0.1668, 0.8723], ["O", 0.5065, 0.5023, 0.9612], ["Sc", 0.4322, 0.3503, 0.7042], ["O", 0.5025, 0.0096, 0.6766], ["O", 0.3732, 0.6507, 0.8499], ["Sc", 0.3436, 0.5098, 0.9303], ["O", 0.7796, 0.2268, 0.7902], ["O", 0.0333, 0.972, 0.847], ["O", 0.4626, 0.2122, 0.7334], ["O", 0.5066, 0.5244, 0.6744], ["O", 0.1701, 0.3382, 0.6741], ["Al", 0.6299, 0.2295, 0.8111], ["Sc", 0.9962, 0.6702, 0.8189], ["O", 0.3057, 0.2932, 0.9094], ["Sc", 0.1986, 0.6488, 0.8769], ["O", 0.1437, 0.8476, 0.783], ["Sc", 0.81, 0.523, 0.7066], ["O", 0.8404, 0.6158, 0.8532], ["O", 0.2676, 0.8315, 0.7256], ["O", 0.0012, 0.5586, 0.7828], ["O", 0.3283, 0.6427, 0.9616], ["O", 0.5215, 0.014, 0.7486], ["O", 0.6913, 0.0103, 0.7187], ["Sc", 0.6988, 0.0993, 0.8716], ["O", 0.0145, 0.0177, 0.9622], ["Sc", 0.0101, 0.8245, 0.8826], ["Sc", 0.9429, 0.8341, 0.7587], ["O", 0.1589, 0.8024, 0.8481], ["O", 0.5097, 0.1329, 0.9042], ["O", 0.8454, 0.7981, 0.9095]]}, "definitions": "The barrier for holes is the channel's valence edge less the insulator's, and that for electrons is the insulator's conduction edge less the channel's. By our own rule, the glass's valence edge passes over one filled level for every 20 anions, which in oxides usually puts it 0.2 to 0.7 eV under the highest, and with nitrogen can put it further. Its conduction edge passes over up to as many empty levels that are spread over fewer than ten atoms.", "run_times": ["r²SCAN and HSE06 on the channel's crystal (8 atoms): 8 s on 16 vCPUs (Intel Xeon).", "melt, quench and vibrations of the glass with PET-MAD, 6 runs (110 atoms): 2,242 to 2,596 s each on 4 vCPUs (AMD EPYC).", "r²SCAN relaxation of the glass in the DFT code, 6 runs (110 atoms): 73 to 520 s each on 16 vCPUs (AMD EPYC, Intel Xeon).", "levels of the glass in the DFT code, once with HSE06 and twice with dielectric-dependent PBE0, 6 runs (110 atoms): 226 to 497 s each on 16 vCPUs (AMD EPYC, Intel Xeon).", "melt and quench of the insulator on the channel with PET-MAD, 10 runs (280 atoms): 595 to 3,584 s each on 16 vCPUs (AMD EPYC, Intel Xeon).", "r²SCAN relaxation of the stack in the DFT code, 10 runs (376 atoms): 177 to 753 s each on 16 vCPUs (AMD EPYC, Intel Xeon)."]}